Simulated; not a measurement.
{"title": "Selective deposition: binding and first reactions of Si₃H₈ [trisilane] on bare Ge(100), with buckled dimers (p(2×2))", "notation": "A star marks what is bound to the surface. SiH₃ is silyl.", "series": [{"series": "Selective deposition: Si₃H₈ [trisilane] on each surface", "what_changes": "the surface"}, {"series": "Selective deposition: each precursor on bare Ge(100), with buckled dimers (p(2×2))", "what_changes": "the precursor"}], "method": {"slab": "The slab was cut from the bulk crystal, with 7 atomic layers and an H-capped back. The lowest 2 layers and their H are held. For this record DFT relaxed all but the 32 held atoms of the slab's 72 (Ge₅₆H₁₆), in a periodic cell of 11.31 by 11.31 Å at 90° (1.28 nm²) that is 30 Å high.", "dft": "Plane-wave PAW DFT, with a cutoff of 510 eV (around which the plane waves fade out), a 2×2 mesh of k-points shifted from Γ by 0.5 and 0.5 of a step, Gaussian smearing of 0.01 eV and a dipole correction. Each gas is one molecule in a box, at the same cutoff. Structures were converged on r²SCAN+rVV10's own forces, to 0.03 eV/Å unless a doubt says otherwise, by our optimiser, in which a learned potential only chooses the next point. Each energy is then a single point with a search for lower electronic states, magnetic ones included. The values in HSE06-D3(BJ), optB88-vdW and rev-vdW-DF2 are such single points on r²SCAN+rVV10's structures, and not those methods' own minima or saddles. ωB97M-V was run only where r²SCAN+rVV10 gives the slab a gap of over 1.2 eV in all the states concerned.", "search_for_poses": "Poses of the whole molecule were proposed by the learned potential PET-MAD-S 1.6.0 and another learned potential, from 240 starts and by brief heating. DFT relaxed 6 of the lowest. The bound state is the lowest that stayed whole, of those and of the reactions' own starts, and a lower one may exist.", "search_for_reactions": "The sorts of reaction were chosen by rule, from the molecule's groups and the face's sites. Each was searched with the potential PET-MAD (PET-MAD-S 1.6, learned from r²SCAN without spin), with D3(BJ) added, from many docked starts at a few sites of each kind and from the lowest poses, by climbing from half-made bonds and by driving them. A second search with a learned potential proposed further paths. DFT followed the likeliest paths of the likeliest sorts, going by their tops and by how firmly their products are held. A product is its own path's, and a lower one may lie at another site. A saddle has a negative curvature in DFT, and was followed down on both sides. No barrier was searched for between the gas, the bound state and a path's own start. A lower path, or another reaction altogether, may exist.", "warnings": "The optimiser's points go through the program's interface for dynamics, which can warn of a trajectory's energy whenever the search jumps to an unrelated structure. A real change of electronic state at a given structure shows against its single point, and is then listed as a doubt.", "states": "All of these are r²SCAN+rVV10's, unless a key names another method. An atom's number is its place in the cell, and a bonded neighbour is any atom within about 1.3 times the sum of the covalent radii, which at a saddle can be a mere contact. Energies count from the surface before the step, with any arriving gas far away. An imaginary wavenumber is from DFT's curvature along a direction that the optimiser's model gave, so its size is a lower limit. Bader's charges are left out where their basins were doubtful, and on a slab with covalent bonds between like atoms, where their signs can mislead. Löwdin's are on another scale, and are too positive by the electrons that their orbitals miss, as their mean shows. A slab's gap and edges are those of the whole thin slab at its k-points, surface states and underside included, so they aren't the material's own. Those points omit Γ, so they can overstate even the slab's gap, and serve only to compare states. Where a molecule has no bound empty level, its LUMO is a state of its box. The dipole is the whole cell's, and is positive where its positive end is on top. Lists of vibrations hold the other atoms still, and so can give a smaller imaginary one. Positions are those of the molecule and the atoms that hold it, with the vacuum along +z."}, "known_errors": ["This method's transition states missed our check against measurements: r²SCAN+rVV10 put 18 of 19, mostly of small molecules on silicon and metals, lower against the gas than experiments do, and was off by 0.38 eV on average (76% of their mean size, or 3.7 decades in a rate at 250 °C), and rev-vdW-DF2 by 0.30 eV (59%). A second check judged r²SCAN+rVV10's mean errors by pass marks that we fixed beforehand. Its measurements are mostly of small molecules, and its desorptions mostly of weakly bound ones, near 200 K. The 55 free-energy barriers to desorption from metals were 22% off, mostly too high, which passes, but is no better than guessing one value for all (rev-vdW-DF2 was 30% off, mostly too low, and misses). Without Au and Ag r²SCAN+rVV10's error is 32%, which would miss. The 31 on bare oxides and graphite were 18% off, which passes (rev-vdW-DF2 was 29% off, and misses). The 20 prefactors of desorption were 1.5 decades off, mostly too high, which only just passes, but is no better than guessing one value for all. The 16 free-energy barriers to a first reaction on metals were 26% off, mostly too low, which misses (rev-vdW-DF2 was 26% off, mostly too low, and misses). The 14 free-energy barriers to a layer's decomposition on metals were 51% off, mostly too high, which misses, and is no better than guessing one value for all (rev-vdW-DF2 was 50% off, and misses). The worst was four times too high, in a perfect layer that left its fragments no free site, and 3 more layers gave no value. The 10 chances that a precursor reacts at a collision were 4.2 decades off, too high in 8, which misses, and is no better than guessing one value for all (rev-vdW-DF2 was 4.0 decades off, too high in 8, and misses). About half of those references are our estimates from the dose that saturates a face, whereas the calculation is for its best site. The 12 chances that H₂ or CH₄ reacts at a collision with a metal were 1.6 decades off, too high in 12, which passes (rev-vdW-DF2 was 1.0 decades off, too high in 10, and passes). The 43 full layers' densities were 27% off, which misses. On metals the outcome was right for 42 of 43 molecules that react on heating, and 18 of 27 that leave whole, which misses. Another 5 of its slowest cases hadn't ended. No rate was checked for a precursor of Mo, Ru or Hf, on a native oxide, or for any precursor on a layer.", "In r²SCAN+rVV10, 39 bound states moved by 0.02 eV on average (1% of the binding), and by 0.2 eV at most. The tops of 34 fastest reactions moved by 0.11 eV (11% of the barrier): four were lower by 0.1 to 0.5 eV, and three were higher, the worst by 0.8 and 1.2 eV. Once a slower reaction's top fell by 0.5 eV, which made it the fastest. Both searches share their potentials and their rules for sites, so they can miss the same path.", "Outside the rates, energies are electronic ones, extrapolated to no smearing, with no zero-point, thermal or entropy terms and no spin–orbit coupling. They hold for this slab and coverage, and the slab's size wasn't varied for this case.", "The face is one ideal slab, without steps, defects or impurities other than any that its description names, and it carries one such molecule in each cell.", "These are calculated steps on ideal slabs, and no forecast of whether or where a film grows, even where the methods agree. A rule that we built on such steps called 22 of 50 published cases of selective deposition rightly (44%), where always saying “no selectivity” gets 25."], "doubts": ["The p(2×2) buckling stands in for the real face's closely related c(4×2).", "Scissions were searched for within a row of dimers. One across the trough between two rows is given only if a pose fell that way, and its top might be lower, as one molecule's was by 0.25 eV."], "binding": {"value": {"quantity": "adsorption energy, which is negative where it binds. With its sign turned it's the barrier to desorption, if none lies in the way of adsorption", "eV": {"r²SCAN+rVV10": -0.78, "HSE06-D3(BJ)": -1.1, "optB88-vdW": -0.68, "rev-vdW-DF2": -0.59}, "agreement": "The slab's 4 methods with dispersion agree on the sign, and span 0.51 eV, or 65% of r²SCAN+rVV10's value."}, "relaxed_poses_above_the_lowest_in_r²SCAN+rVV10_eV": "0.00 (it reacted), 0.30 (it reacted), 0.64 (it reacted), 1.39, 1.41, 1.48. These are the relaxations' own energies, before any search for a lower magnetic state.", "held_by": "one of its H, which bridges to the face's Ge", "shortest_distances_Å": {"its H to the face's Ge": 1.95}, "its_most_stretched_bond": "Si–H, by 5%", "states": {"the surface alone": {"bonded_neighbours_Å": {"Ge49": "Ge42 2.44, Ge41 2.44, Ge52 2.53", "Ge53": "Ge46 2.44, Ge45 2.44, Ge50 2.53"}, "loewdin_charges_e": {"Ge49": 0.2, "Ge53": 0.2, "mean of all atoms": 0.03}, "gap_eV": {"r²SCAN+rVV10": 0.42, "HSE06-D3(BJ)": 0.76}, "band_edges_from_the_vacuum_eV": {"r²SCAN+rVV10": {"highest_filled": -5.0, "lowest_empty": -4.58}, "HSE06-D3(BJ)": {"highest_filled": -5.1, "lowest_empty": -4.34}}, "dipole_e_Å": -0.15}, "the free molecule": {"bonded_neighbours_Å": {"Si73": "H74 1.49, H75 1.49, Si76 2.34, Si80 2.34", "H79": "Si76 1.48", "H83": "Si80 1.48"}, "loewdin_charges_e": {"Si73": 0.24, "H79": -0.07, "H83": -0.07, "mean of all atoms": 0.05}, "homo_lumo_gap_eV": {"r²SCAN+rVV10": 6.35, "HSE06-D3(BJ)": 6.89}}, "the bound molecule": {"bonded_neighbours_Å": {"Ge49": "H83 1.96, Ge41 2.47, Ge42 2.47, Ge52 2.57", "Ge53": "H79 1.95, Ge46 2.47, Ge45 2.47, Ge50 2.57", "Si73": "H74 1.49, H75 1.49, Si76 2.35, Si80 2.35", "H79": "Si76 1.56, Ge53 1.95", "H83": "Si80 1.56, Ge49 1.96"}, "loewdin_charges_e": {"Ge49": 0.19, "Ge53": 0.19, "Si73": 0.25, "H79": -0.07, "H83": -0.07, "mean of all atoms": 0.03}, "gap_eV": {"r²SCAN+rVV10": 0.56, "HSE06-D3(BJ)": 0.91}, "dipole_e_Å": 0.17}}, "vibrations": {"method": "r²SCAN+rVV10, harmonic, with imaginary wavenumbers written as negative", "moving_atoms": "H8Si3", "zero_point_energy_less_the_reactants_eV": 0.02, "wavenumbers_per_cm": [2258, 2256, 2219, 2218, 2204, 2194, 1748, 1739, 970, 957, 915, 870, 867, 796, 783, 684, 675, 650, 607, 518, 474, 463, 392, 390, 360, 348, 145, 142, 120, 82, 75, 59, 37]}, "positions_Å": "Ge41 4.25 4.07 14.00; Ge42 7.26 7.08 14.03; Ge45 -1.60 4.23 14.03; Ge46 1.40 7.24 14.00; Ge49 6.35 4.97 14.94; Ge50 -2.43 8.07 15.71; Ge52 8.09 3.25 15.71; Ge53 -0.69 6.34 14.94; Si73 2.83 5.66 18.05; H74 3.42 4.61 18.92; H75 2.24 6.70 18.92; Si76 1.10 4.69 16.79; H77 1.43 4.36 15.39; H78 0.40 3.57 17.47; H79 0.01 5.79 16.68; Si80 4.56 6.62 16.80; H81 5.26 7.74 17.49; H82 4.23 6.97 15.40; H83 5.65 5.52 16.68"}, "reactions": [{"sort": "scission of its Si–H bond", "equation": "Si₃H₈ → SiH(SiH₃)₂* + H*", "reacting_bonds": {"where_the_path's_search_began": "with the molecule's Si brought to a Ge atom bonded to three Ge, and its H to a Ge atom bonded to three Ge, across the bond between those", "bonds_to_form": ["Si73–Ge50", "H75–Ge53"], "bonds_to_break": ["Si73–H75"], "bonds_free_to_break_or_stay": ["Ge50–Ge53"]}, "outcome": "One saddle was found on the path.", "values": [{"quantity": "barrier, from the bound molecule to the highest saddle", "eV": {"r²SCAN+rVV10": 0.49, "HSE06-D3(BJ)": 0.66, "optB88-vdW": 0.56, "rev-vdW-DF2": 0.51}, "agreement": "The slab's 4 methods with dispersion span 0.17 eV, or 35% of r²SCAN+rVV10's value."}, {"quantity": "energy of the highest saddle, from the reactants apart", "eV": {"r²SCAN+rVV10": -0.29, "HSE06-D3(BJ)": -0.44, "optB88-vdW": -0.12, "rev-vdW-DF2": -0.09}, "agreement": "The slab's 4 methods with dispersion agree on the sign, and span 0.35 eV, or 121% of r²SCAN+rVV10's value."}, {"quantity": "reaction energy with all the products on the surface, from the reactants apart", "eV": {"r²SCAN+rVV10": -2.07, "HSE06-D3(BJ)": -2.33, "optB88-vdW": -1.74, "rev-vdW-DF2": -1.66}, "agreement": "The slab's 4 methods with dispersion agree on the sign, and span 0.67 eV, or 32% of r²SCAN+rVV10's value."}], "notes": ["HSE06-D3(BJ)'s values are less sure, since the program warned of the path's end (dispersion reference change)."], "states": [{"state": "the path's start", "is": "a minimum", "energy_eV": -0.56, "lengths_Å": {"Si73–Ge50": 3.57, "H75–Ge53": 1.93, "Si73–H75": 1.55, "Ge50–Ge53": 2.56}, "bonded_neighbours_Å": {"Ge50": "Ge47 2.51, Ge42 2.51, Ge53 2.56", "Ge53": "H75 1.93, Ge46 2.46, Ge45 2.46, Ge50 2.56", "Si73": "H74 1.49, H75 1.55, Si80 2.35, Si76 2.35", "H75": "Si73 1.55, Ge53 1.93"}, "loewdin_charges_e": {"Ge50": -0.14, "Ge53": 0.18, "Si73": 0.3, "H75": -0.07, "mean of all atoms": 0.03}, "gap_eV": {"r²SCAN+rVV10": 0.56, "HSE06-D3(BJ)": 0.91}, "dipole_e_Å": 0.11}, {"state": "the saddle", "is": "a saddle", "energy_eV": -0.29, "lengths_Å": {"Si73–Ge50": 2.79, "H75–Ge53": 1.7, "Si73–H75": 1.73, "Ge50–Ge53": 2.52}, "angles_deg": {"H75–Si73–Ge50": 76, "Ge53–Ge50–Si73": 71, "Si73–H75–Ge53": 129, "Ge50–Ge53–H75": 84}, "imaginary_wavenumber_per_cm": 157, "bonded_neighbours_Å": {"Ge50": "Ge47 2.46, Ge42 2.48, Ge53 2.52, Si73 2.79", "Ge53": "H75 1.70, Ge46 2.45, Ge45 2.47, Ge50 2.52", "Si73": "H74 1.50, H75 1.73, Si80 2.33, Si76 2.34, Ge50 2.79", "H75": "Ge53 1.70, Si73 1.73"}, "loewdin_charges_e": {"Ge50": -0.14, "Ge53": 0.14, "Si73": 0.27, "H75": -0.06, "mean of all atoms": 0.03}, "gap_eV": {"r²SCAN+rVV10": 0.68, "HSE06-D3(BJ)": 1.03}, "dipole_e_Å": -0.02}, {"state": "the path's end", "is": "a minimum", "energy_eV": -2.07, "lengths_Å": {"Si73–Ge50": 2.39, "H75–Ge53": 1.54, "Si73–H75": 4.02, "Ge50–Ge53": 2.51}, "bonded_neighbours_Å": {"Ge50": "Si73 2.39, Ge47 2.46, Ge42 2.47, Ge53 2.51", "Ge53": "H75 1.54, Ge46 2.46, Ge45 2.46, Ge50 2.51", "Si73": "H74 1.49, Si76 2.34, Si80 2.34, Ge50 2.39", "H75": "Ge53 1.54"}, "loewdin_charges_e": {"Ge50": -0.01, "Ge53": 0.09, "Si73": 0.13, "H75": -0.02, "mean of all atoms": 0.03}, "gap_eV": {"r²SCAN+rVV10": 0.69, "HSE06-D3(BJ)": 1.05}, "dipole_e_Å": 0.09}], "vibrations_at_its_top": {"method": "r²SCAN+rVV10, harmonic, with imaginary wavenumbers written as negative", "moving_atoms": "H8Ge2Si3", "zero_point_energy_less_the_reactants_eV": -0.05, "wavenumbers_per_cm": [2221, 2213, 2192, 2189, 2159, 2091, 1896, 1483, 935, 907, 900, 888, 877, 856, 837, 691, 604, 538, 526, 487, 471, 448, 422, 394, 235, 224, 213, 189, 185, 168, 151, 132, 105, 97, 79, 58, 50, 27, -163]}, "positions_Å": {"the saddle": "Ge42 7.17 7.07 14.03; Ge45 9.73 4.20 14.06; Ge46 12.77 7.24 14.01; Ge47 9.94 9.80 13.92; Ge50 9.01 8.04 15.38; Ge53 10.74 6.26 14.98; Si73 10.19 7.36 17.82; H74 11.19 6.70 18.71; H75 10.91 6.28 16.67; Si76 10.46 9.67 18.06; H77 11.35 10.06 19.18; H78 11.04 10.37 16.84; H79 9.10 10.26 18.24; Si80 8.00 6.83 18.42; H81 7.91 6.19 19.76; H82 7.38 5.90 17.44; H83 7.24 8.11 18.42", "the path's end": "Ge42 7.15 7.04 14.02; Ge45 9.75 4.27 14.07; Ge46 12.73 7.22 14.04; Ge47 9.98 9.79 13.89; Ge50 9.10 7.94 15.24; Ge53 10.85 6.15 15.21; Si73 8.69 8.94 17.37; H74 9.08 8.06 18.51; H75 11.16 5.85 16.70; Si76 9.91 10.94 17.45; H77 10.15 11.48 18.81; H78 11.31 10.76 16.85; H79 9.25 11.97 16.60; Si80 6.44 9.58 17.60; H81 6.08 9.87 19.01; H82 5.55 8.52 17.06; H83 6.22 10.82 16.79"}}, {"sort": "a reaction in which its Si–Si bond parts", "equation": "Si₃H₈ → Si₂H₅* + SiH₃*", "reacting_bonds": {"where_the_path's_search_began": "as in a pose that reacted while it was relaxed", "bonds_to_form": ["Si80–Ge49", "Si73–Ge52"], "bonds_to_break": ["Si73–Si80"]}, "outcome": "One saddle was found on the path.", "values": [{"quantity": "barrier, from the bound molecule to the highest saddle", "eV": {"r²SCAN+rVV10": 0.88, "HSE06-D3(BJ)": 1.05, "optB88-vdW": 0.95, "rev-vdW-DF2": 0.88}, "agreement": "The slab's 4 methods with dispersion span 0.17 eV, or 19% of r²SCAN+rVV10's value."}, {"quantity": "energy of the highest saddle, from the reactants apart", "eV": {"r²SCAN+rVV10": 0.09, "HSE06-D3(BJ)": -0.05, "optB88-vdW": 0.27, "rev-vdW-DF2": 0.29}, "agreement": "The slab's 4 methods with dispersion disagree on the sign, and span 0.34 eV, about a value near zero."}, {"quantity": "reaction energy with all the products on the surface, from the reactants apart", "eV": {"r²SCAN+rVV10": -2.18, "HSE06-D3(BJ)": -2.43, "optB88-vdW": -1.88, "rev-vdW-DF2": -1.79}, "agreement": "The slab's 4 methods with dispersion agree on the sign, and span 0.64 eV, or 29% of r²SCAN+rVV10's value."}], "notes": ["Where two minima follow each other on the path, the saddle between them wasn't located. They can differ in conformation or in bonding.", "HSE06-D3(BJ)'s values are less sure, since the program warned of the path's start, the saddle and the path's end (dispersion reference change)."], "states": [{"state": "the saddle", "is": "a saddle", "energy_eV": 0.09, "lengths_Å": {"Si80–Ge49": 2.53, "Si73–Ge52": 2.57, "Si73–Si80": 2.59}, "angles_deg": {"Si73–Si80–Ge49": 96, "Si80–Si73–Ge52": 83}, "imaginary_wavenumber_per_cm": 357, "bonded_neighbours_Å": {"Ge49": "H83 1.93, Ge42 2.45, Ge41 2.46, Ge52 2.56, Si80 2.53", "Ge52": "Ge45 2.49, Ge44 2.50, Ge49 2.56, Si73 2.57", "Si73": "H75 1.50, H74 1.52, Si76 2.36, Si80 2.59, Ge52 2.57", "Si80": "H82 1.48, H81 1.49, H83 1.62, Ge49 2.53, Si73 2.59"}, "loewdin_charges_e": {"Ge49": 0.1, "Ge52": 0.01, "Si73": 0.22, "Si80": 0.3, "mean of all atoms": 0.03}, "gap_eV": {"r²SCAN+rVV10": 0.73, "HSE06-D3(BJ)": 1.08}, "dipole_e_Å": -0.03, "other_bonds_since_the_reactants": "Ge49–H83 and Ge53–H79 formed"}, {"state": "the path's end", "is": "a minimum", "energy_eV": -2.18, "lengths_Å": {"Si80–Ge49": 2.38, "Si73–Ge52": 2.39, "Si73–Si80": 4.21}, "bonded_neighbours_Å": {"Ge49": "Si80 2.38, Ge42 2.46, Ge41 2.47, Ge52 2.51", "Ge52": "Si73 2.39, Ge45 2.46, Ge44 2.46, Ge49 2.51", "Si73": "H74 1.49, H75 1.49, Si76 2.35, Ge52 2.39", "Si80": "H81 1.49, H82 1.49, H83 1.49, Ge49 2.38"}, "loewdin_charges_e": {"Ge49": -0.03, "Ge52": -0.01, "Si73": 0.28, "Si80": 0.42, "mean of all atoms": 0.03}, "gap_eV": {"r²SCAN+rVV10": 0.66, "HSE06-D3(BJ)": 1.02}, "dipole_e_Å": 0.04}]}, {"sort": "scission of its Si–SiH₃ bond", "equation": "Si₃H₈ → SiH₂(SiH₃)* + SiH₃*", "reacting_bonds": {"where_the_path's_search_began": "with the molecule's Si brought to a Ge atom bonded to three Ge, and its Si to a Ge atom bonded to three Ge, across the bond between those", "bonds_to_form": ["Si73–Ge49", "Si76–Ge52"], "bonds_to_break": ["Si73–Si76"], "bonds_free_to_break_or_stay": ["Ge49–Ge52"]}, "outcome": "One saddle was found on the path. Another proposed path has a saddle 0.42 eV lower in r²SCAN+rVV10, but was passed over, as its product was poorer or its other stages higher or not found.", "values": [{"quantity": "barrier, from the bound molecule to the highest saddle", "eV": {"r²SCAN+rVV10": 0.92, "HSE06-D3(BJ)": 1.1, "optB88-vdW": 0.93, "rev-vdW-DF2": 0.87}, "agreement": "The slab's 4 methods with dispersion span 0.23 eV, or 25% of r²SCAN+rVV10's value."}, {"quantity": "energy of the highest saddle, from the reactants apart", "eV": {"r²SCAN+rVV10": 0.14, "HSE06-D3(BJ)": 0.0, "optB88-vdW": 0.25, "rev-vdW-DF2": 0.28}, "agreement": "The slab's 4 methods with dispersion span 0.28 eV, or 200% of r²SCAN+rVV10's value."}, {"quantity": "reaction energy with all the products on the surface, from the reactants apart", "eV": {"r²SCAN+rVV10": -2.1, "HSE06-D3(BJ)": -2.33, "optB88-vdW": -1.84, "rev-vdW-DF2": -1.73}, "agreement": "The slab's 4 methods with dispersion agree on the sign, and span 0.60 eV, or 29% of r²SCAN+rVV10's value."}], "notes": ["In the potential, 1 of the 8 paths that were found reached the product with no saddle."], "states": [{"state": "the saddle", "is": "a saddle", "energy_eV": 0.14, "lengths_Å": {"Si73–Ge49": 2.65, "Si76–Ge52": 2.77, "Si73–Si76": 2.5, "Ge49–Ge52": 2.54}, "angles_deg": {"Si76–Si73–Ge49": 82, "Ge52–Ge49–Si73": 82, "Si73–Si76–Ge52": 81, "Ge49–Ge52–Si76": 79}, "imaginary_wavenumber_per_cm": 198, "bonded_neighbours_Å": {"Ge49": "Ge41 2.45, Ge42 2.46, Ge52 2.54, Si73 2.65", "Ge52": "Ge44 2.48, Ge45 2.51, Ge49 2.54, Si76 2.77", "Si73": "H74 1.49, H75 1.50, Si80 2.36, Si76 2.50, Ge49 2.65", "Si76": "H78 1.48, H79 1.50, H77 1.51, Si73 2.50, Ge52 2.77"}, "loewdin_charges_e": {"Ge49": 0.07, "Ge52": -0.04, "Si73": 0.19, "Si76": 0.42, "mean of all atoms": 0.03}, "gap_eV": {"r²SCAN+rVV10": 0.71, "HSE06-D3(BJ)": 1.05}, "dipole_e_Å": -0.12}, {"state": "the path's end", "is": "a minimum", "energy_eV": -2.1, "lengths_Å": {"Si73–Ge49": 2.4, "Si76–Ge52": 2.37, "Si73–Si76": 4.43, "Ge49–Ge52": 2.51}, "bonded_neighbours_Å": {"Ge49": "Si73 2.40, Ge42 2.46, Ge41 2.47, Ge52 2.51", "Ge52": "Si76 2.37, Ge45 2.46, Ge44 2.47, Ge49 2.51", "Si73": "H75 1.49, H74 1.49, Si80 2.35, Ge49 2.40", "Si76": "H78 1.49, H79 1.49, H77 1.49, Ge52 2.37"}, "loewdin_charges_e": {"Ge49": -0.03, "Ge52": 0.0, "Si73": 0.27, "Si76": 0.44, "mean of all atoms": 0.03}, "gap_eV": {"r²SCAN+rVV10": 0.57, "HSE06-D3(BJ)": 0.93}, "dipole_e_Å": -0.1}]}], "rates": {"about": "Rates are by transition-state theory, from each named method's energies on r²SCAN+rVV10's structures, with a value for each temperature. The spread is the range of the methods' logarithms. rev-vdW-DF2 and optB88-vdW are close kin, so their agreement shows little. Gases are ideal, with their translation, rigid rotation, symmetry number and spin. Calculated vibrations are r²SCAN+rVV10's harmonic ones, of the whole molecule and of the surface's light atoms that it engages. A small imaginary one counts as real, and any under 50 cm⁻¹ is raised to that. Estimated vibrations come from a rule of ours, which turns a gas's rigid motions into soft vibrations and is fitted to calculated ones, so their prefactors are only typical ones. On 919 calculated states, most of them outside that fit, it misses the free energy's thermal part by 12% on average (about 13-fold in a rate at 280 °C), and by far more with bulky ligands, so it's shifted to match a like calculated state where there is one. Every site is taken to cover 0.2 nm², to match the calculated one, to ignore its neighbours and to trap each molecule that strikes it while it's empty. Desorption follows from that by detailed balance. “At once” marks a constant over kT/h, about 10¹³ s⁻¹, where this theory fails and no spread is given. A reaction's rate is how fast an unreacted site is converted for good, if that were its only reaction. A product can fall back until its by-product leaves, or until a further step uses it up, which is assumed to take a second. Only the time that a site spends unreacted is counted, so a rate can exceed that step's. The rate includes the wait for a molecule, so it can't exceed the collisions, and methods that all reach that limit may still differ on the barrier. Tunnelling, other conformers and a weakly bound molecule's free gliding are left out, so the spread isn't the whole error. These are single steps on an ideal face, and not rates of growth.", "celsius": [150, 250, 350, 450], "gas_pressure_Pa": 10, "log10_collisions_with_a_site_per_second": [4.4, 4.4, 4.3, 4.3], "the_whole_molecule": {"vibrations": "calculated", "entropy_of_adsorption_J_per_mol_K_at_250_C_and_1_bar": -194, "desorption": {"log10_prefactor_per_second_at_250_C": 18.3, "arrhenius_activation_energy_eV_at_250_C": {"r²SCAN+rVV10": 0.72, "optB88-vdW": 0.62, "HSE06-D3(BJ)": 1.04}, "log10_rate_constant_per_second": {"r²SCAN+rVV10": [9.7, 11.4, 12.5, "at once"], "rev-vdW-DF2": [12.0, "at once", "at once", "at once"], "optB88-vdW": [10.9, 12.4, "at once", "at once"], "HSE06-D3(BJ)": [5.9, 8.3, 9.9, 11.0], "spread": [6.1, null, null, null]}}, "log10_share_of_sites_taken_if_it_did_not_react": {"r²SCAN+rVV10": [-5.3, -7.0, -8.1, -8.9], "rev-vdW-DF2": [-7.6, -8.9, -9.7, -10.3], "optB88-vdW": [-6.5, -8.0, -9.0, -9.6], "HSE06-D3(BJ)": [-1.5, -3.9, -5.6, -6.7], "spread": [6.1, 5.0, 4.1, 3.6]}}, "reactions": [{"equation": "Si₃H₈ → SiH(SiH₃)₂* + H*", "vibrations": "calculated", "over_its_transition_state_from_the_bound_molecule": {"log10_prefactor_per_second_at_250_C": 13.2, "arrhenius_activation_energy_eV_at_250_C": {"r²SCAN+rVV10": 0.45, "rev-vdW-DF2": 0.47, "optB88-vdW": 0.53, "HSE06-D3(BJ)": 0.63}, "log10_rate_constant_per_second": {"r²SCAN+rVV10": [7.8, 8.9, 9.6, 10.1], "rev-vdW-DF2": [7.6, 8.7, 9.4, 10.0], "optB88-vdW": [6.9, 8.1, 9.0, 9.6], "HSE06-D3(BJ)": [5.8, 7.2, 8.2, 8.9], "spread": [2.0, 1.7, 1.4, 1.2]}}, "log10_reverse_rate_constant_per_second": {"r²SCAN+rVV10": [-8.3, -4.4, -1.7, 0.3], "rev-vdW-DF2": [-6.0, -2.4, 0.0, 1.7], "optB88-vdW": [-6.5, -2.9, -0.4, 1.4], "HSE06-D3(BJ)": [-9.7, -5.5, -2.6, -0.5], "spread": [3.7, 3.1, 2.6, 2.2]}, "log10_chance_that_a_colliding_molecule_reacts_before_it_leaves": {"r²SCAN+rVV10": [-1.9, -2.5, -2.9, -3.7], "rev-vdW-DF2": [-4.4, -4.5, -4.9, -6.3], "optB88-vdW": [-4.0, -4.2, -4.5, -5.8], "HSE06-D3(BJ)": [-0.4, -1.2, -1.8, -2.3], "spread": [4.0, 3.3, 3.1, 4.0]}, "log10_rate_per_site_per_second_if_it_were_the_only_reaction": {"r²SCAN+rVV10": [2.5, 1.8, 1.4, 0.7], "rev-vdW-DF2": [0.0, -0.2, -0.6, -2.0], "optB88-vdW": [0.4, 0.2, -0.1, -1.5], "HSE06-D3(BJ)": [4.0, 3.2, 2.6, 2.0], "spread": [4.0, 3.4, 3.2, 4.0]}}, {"equation": "Si₃H₈ → Si₂H₅* + SiH₃*", "vibrations": "calculated and estimated", "over_its_transition_state_from_the_bound_molecule": {"log10_prefactor_per_second_at_250_C": 13.2, "log10_rate_constant_per_second": {"r²SCAN+rVV10": [3.2, 5.1, 6.4, 7.4], "rev-vdW-DF2": [3.2, 5.1, 6.4, 7.4], "optB88-vdW": [2.3, 4.4, 5.8, 6.8], "HSE06-D3(BJ)": [1.2, 3.5, 5.0, 6.2], "spread": [2.0, 1.6, 1.4, 1.2]}}, "log10_rate_per_site_per_second_if_it_were_the_only_reaction": {"r²SCAN+rVV10": [-2.1, -1.9, -1.7, -1.6], "rev-vdW-DF2": [-4.4, -3.8, -3.3, -2.9], "optB88-vdW": [-4.2, -3.6, -3.1, -2.8], "HSE06-D3(BJ)": [-0.4, -0.5, -0.5, -0.6], "spread": [4.0, 3.3, 2.8, 2.3]}}, {"equation": "Si₃H₈ → SiH₂(SiH₃)* + SiH₃*", "vibrations": "calculated and estimated", "over_its_transition_state_from_the_bound_molecule": {"log10_prefactor_per_second_at_250_C": 13.2, "log10_rate_constant_per_second": {"r²SCAN+rVV10": [2.0, 4.1, 5.6, 6.7], "rev-vdW-DF2": [2.6, 4.7, 6.0, 7.0], "optB88-vdW": [1.9, 4.1, 5.6, 6.6], "HSE06-D3(BJ)": [-0.1, 2.4, 4.2, 5.4], "spread": [2.7, 2.3, 1.8, 1.6]}}, "log10_rate_per_site_per_second_if_it_were_the_only_reaction": {"r²SCAN+rVV10": [-3.3, -2.9, -2.5, -2.3], "rev-vdW-DF2": [-5.0, -4.2, -3.7, -3.3], "optB88-vdW": [-4.6, -3.9, -3.4, -3.0], "HSE06-D3(BJ)": [-1.6, -1.5, -1.4, -1.3], "spread": [3.4, 2.7, 2.3, 2.0]}}]}, "run_times": ["placing of the adsorbate's starts, by geometry alone: 3 s on 4 vCPUs (AMD EPYC).", "relaxations with a learned potential, and not DFT, 2 runs (83 atoms): 2 to 29 s each on one shared H100.", "anneals by molecular dynamics, and relaxations with a learned potential, and not DFT, 4 runs (83 atoms): 26 to 63 s each on one shared H100.", "search for poses with the learned potential PET-MAD-S 1.6.0 and D3 (83 atoms): 711 s on 16 vCPUs (Intel Xeon).", "r²SCAN+rVV10 relaxation, with the learned potential PET-MAD choosing the steps, 14 runs (72 to 83 atoms): 62 to 424 s each on 16 vCPUs (AMD EPYC, Intel Xeon).", "r²SCAN+rVV10 single point, with a search for lower electronic states, 21 runs (72 to 83 atoms): 160 to 1,781 s each on 16 vCPUs (AMD EPYC, Intel Xeon).", "r²SCAN+rVV10 relaxation of a molecule in the DFT code, with the learned potential PET-MAD choosing the steps (11 atoms): 29 s on 8 vCPUs (AMD EPYC).", "r²SCAN+rVV10 single point of a molecule in the DFT code, with a search for lower electronic states (11 atoms): 36 s on 8 vCPUs (AMD EPYC).", "search for the step's paths with the learned potential PET-MAD and D3(BJ), 2 runs (83 atoms): 1,863 to 2,461 s each on 16 vCPUs (Intel Xeon).", "first guesses at the step's saddles with the learned potential PET-MAD and D3(BJ), 2 runs (83 atoms): 233 to 277 s each on 16 vCPUs (Intel Xeon).", "searches for saddles and their ends with a learned potential, and not DFT, 6 runs (83 atoms): 18 to 301 s each on one shared H100.", "turning groups about their bonds, with no energies, 2 runs: 3 to 4 s each on 4 vCPUs (Intel Xeon).", "checks of the proposed structures with the learned potential PET-MAD and D3(BJ), 2 runs (83 atoms): 81 to 92 s each on 8 vCPUs (AMD EPYC).", "r²SCAN+rVV10 search for saddles and their ends in the DFT code, with the learned potential PET-MAD choosing the steps, 4 runs (83 atoms): 163 to 4,390 s each on 32 vCPUs (AMD EPYC, Intel Xeon).", "rev-vdW-DF2 single point of a molecule in the DFT code, with a search for lower electronic states (11 atoms): 45 s on 8 vCPUs (Intel Xeon).", "optB88-vdW single point of a molecule in the DFT code, with a search for lower electronic states (11 atoms): 46 s on 8 vCPUs (Intel Xeon).", "HSE06-D3(BJ) single point of a molecule in the DFT code, with a search for lower electronic states (11 atoms): 57 s on 8 vCPUs (Intel Xeon).", "rev-vdW-DF2 single point, with a search for lower electronic states, 2 runs (72 to 83 atoms): 237 to 383 s each on 16 vCPUs (Intel Xeon).", "optB88-vdW single point, with a search for lower electronic states, 2 runs (72 to 83 atoms): 143 to 271 s each on 16 vCPUs (AMD EPYC, Intel Xeon).", "HSE06-D3(BJ) single point, with a search for lower electronic states, 2 runs (72 to 83 atoms): 1,027 to 1,440 s each on 16 vCPUs (Intel Xeon).", "rev-vdW-DF2 single points on 3 structures in the DFT code, with a search for lower electronic states, 3 runs (83 atoms): 758 to 1,009 s each on 16 vCPUs (Intel Xeon).", "optB88-vdW single points on 3 structures in the DFT code, with a search for lower electronic states, 3 runs (83 atoms): 552 to 1,181 s each on 16 vCPUs (AMD EPYC, Intel Xeon).", "HSE06-D3(BJ) single points on 3 structures in the DFT code, with a search for lower electronic states, 3 runs (83 atoms): 3,206 to 6,361 s each on 16 vCPUs (Intel Xeon).", "r²SCAN+rVV10 force constants by finite differences in the DFT code, 4 runs (72 to 83 atoms): 770 to 4,934 s each on 16 vCPUs (Intel Xeon).", "r²SCAN+rVV10 force constants by finite differences in the DFT code (11 atoms): 387 s on 8 vCPUs (AMD EPYC)."]}